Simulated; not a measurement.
{"formula": "CaH2", "space_group": "P6_3/mmc", "property": "effective masses", "method": {"name": "r²SCAN without spin–orbit coupling or phonons, as the bare bands' conductivity masses, averaged over each edge's carriers at 300 K", "program": "The DFT code and BoltzTraP2 26.3.1", "known_error": "In our tests against HSE06 with spin–orbit coupling, r²SCAN's mean masses were 8% off for the electrons of 12 semiconductors and 13% off for the holes of nine, which were mostly too light."}, "notes": ["A carrier's mass is the harmonic mean over directions.", "The distance to the next band is the least at one k-point, among the states within 0.1 eV of the edge.", "The remaining notes are on the crystal's structure and ground state.", "A real form can lie above another if it is made at high pressure or temperature. DFT can also misrank two forms, as r²SCAN puts rutile above anatase, and hcp Co above bcc.", "The gap in r²SCAN is typically 20 to 30% too narrow, by our tests."], "values": {"electron_mass_mₑ": 0.54, "electron_masses_by_direction_mₑ": {"in the ab plane": 0.56, "along c": 0.49}, "electron_density_of_states_mass_mₑ": 1.3, "effective_density_of_conduction_states_at_300_K_per_cm3": 3.9e+19, "conduction_bottom_at": "H", "distance_to_the_next_conduction_band_eV": 0.0, "hole_mass_mₑ": 0.27, "hole_masses_by_direction_mₑ": {"in the ab plane": 0.19, "along c": 2.9}, "hole_density_of_states_mass_mₑ": 0.49, "effective_density_of_valence_states_at_300_K_per_cm3": 8.5e+18, "valence_top_at": "Γ", "distance_to_the_next_valence_band_eV": 2.1}, "structure": {"cell": {"a": 3.798, "c": 5.334}, "sites": [["Ca", "2c", "1/3", "2/3", 0.25], ["H", "2a", 0, 0, 0], ["H", "2d", "1/3", "2/3", 0.75]], "relaxed_in": "r²SCAN", "starting_structure": "a calculated one from the Materials Project"}, "ground_state": {"method": "r²SCAN", "program": "dft", "energy_above_hull_meV_per_atom": 61, "magnetic_order": "none"}, "notes_on_the_results": {"notes": ["Two bands meet at the conduction bottom, to within 5 meV.", "The remaining notes are on the crystal's structure and ground state.", "The crystal's relaxation began in space group Cmcm with 6 atoms in the primitive cell, and ended within 0.03 Å of the higher symmetry of space group P6_3/mmc.", "The crystal lies 61 meV per atom above another structure of this formula, a measured one (COD 4103660) in space group Pnma."]}, "run_times": {"this_property": ["r²SCAN single point with band energies, 5 runs (6 atoms, 144 k-points): from 6 s (bands at 140 k-points) to 7 s (bands at 320 k-points) on 4 vCPUs (AMD EPYC), summing to 32 s.", "BoltzTraP2, band interpolation and Boltzmann transport (6 atoms, 3 bands, 530 irreducible k-points): 7 s on 4 vCPUs (AMD EPYC).", "Together these used 2.6 vCPU-minutes."]}}